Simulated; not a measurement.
{"formula": "VSiO(PO4)2", "space_group": "P4/ncc", "property": "dielectric response", "method": {"name": "r²SCAN+U (U = 1 eV on V) finite displacements for the vibrations and the Born charges, by forces and Berry phases, and HSE06 perturbation theory for the electronic permittivity, at 0 K, in its magnetic order", "program": "dft", "known_error": "In our tests of this method on magnetic insulators in which HSE06 gave a value, most of them with a U, the electronic permittivity was typically 5% from the measured one (12 crystals, whose mean errors reached 10%), and the static one typically 7% (15, many measured at room temperature, whose mean errors reached 21%)."}, "notes": ["Perturbation theory here doesn't take r²SCAN with spin, so the electronic permittivity is HSE06's, on the same structure.", "The indices and the reflectance, at normal incidence, hold well below the gap and above the vibrations, and the polarisability is by Clausius and Mossotti's relation. A single permittivity is a mean over directions, and the single index and the reflectance follow from the mean electronic permittivity. The principal indices are listed lowest first, and the birefringence is their spread.", "Tensors have x along a and y in the plane of a and b, and a Born tensor is that of the atom at its site's listed position, with a row for each direction of the field. An element's sites are numbered in the structure's order.", "The listed frequencies are harmonic, at Γ and transverse, with each degenerate set given once. Stability away from Γ wasn't calculated.", "The remaining notes are on the crystal's structure and ground state.", "r²SCAN+U can choose the wrong magnetic order, or give one to a crystal that really has none.", "A U can give moments to a compound with one d electron that really has none, as it does the metal SrVO₃, and VO₂, whose ions really pair."], "caution": "The crystal's structure or ground state is in some doubt; see the notes after the results.", "structure": {"origin_choice": 2, "cell": {"a": 8.739, "c": 8.151}, "sites": [["V", "4c", 0.25, 0.25, 0.1445], ["Si", "4b", 0.75, 0.25, 0], ["P", "8f", 0.0706, 0.9294, 0.25], ["O", "4c", 0.25, 0.25, 0.4489], ["O", "16g", 0.0886, 0.0963, 0.6902], ["O", "16g", 0.1094, 0.6905, 0.6115]], "relaxed_in": "r²SCAN+U (U = 1 eV on V)", "starting_structure": "a measured one from the Crystallography Open Database"}, "values": {"static_permittivity": 5.34, "electronic_permittivity": 2.76, "ionic_permittivity": 2.58, "refractive_index": 1.66, "principal_refractive_indices": [1.653, 1.653, 1.677], "birefringence": 0.023, "reflectance_below_the_gap": 0.062, "electronic_polarisability_Å3_per_formula_unit": 13.7, "static_permittivity_tensor": [[5.38, 0, 0], [0, 5.38, 0], [0, 0, 5.27]], "electronic_permittivity_tensor": [[2.73, 0, 0], [0, 2.73, 0], [0, 0, 2.81]], "born_charges_e": [{"site": "V", "mean": 3.91, "tensor": [[3.88, -0.34, 0], [0.34, 3.88, 0], [0, 0, 3.98]]}, {"site": "Si", "mean": 3.49, "tensor": [[3.3, 0.43, 0], [-0.43, 3.3, 0], [0, 0, 3.86]]}, {"site": "P", "mean": 4.0, "tensor": [[4.12, 0.14, -0.51], [0.14, 4.12, -0.51], [0.19, 0.19, 3.74]]}, {"site": "O1", "mean": -1.43, "tensor": [[-0.74, -0.02, 0], [0.02, -0.74, 0], [0, 0, -2.81]]}, {"site": "O2", "mean": -1.75, "tensor": [[-2.71, -0.76, 0.58], [-0.8, -1.46, 0.29], [0.39, 0.15, -1.07]]}, {"site": "O3", "mean": -1.75, "tensor": [[-1.53, -0.41, 0.64], [-0.53, -1.64, 0.7], [0.64, 0.83, -2.06]]}], "infrared_active_frequencies_cm-1": [103, 129, 152, 159, 194, 226, 232, 271, 290, 320, 332, 359, 386, 392, 407, 443, 447, 534, 537, 559, 750, 782, 806, 956, 1024, 1033, 1094, 1158, 1199, 1321], "permittivity_that_each_adds": [0.04, 0.0, 0.01, 0.0, 0.05, 0.03, 0.01, 0.01, 0.09, 0.02, 0.02, 0.03, 0.08, 0.0, 0.72, 0.41, 0.01, 0.0, 0.1, 0.13, 0.0, 0.05, 0.04, 0.08, 0.19, 0.0, 0.25, 0.0, 0.21, 0.01], "other_optical_frequencies_cm-1": [63, 93, 103, 103, 113, 113, 132, 133, 152, 173, 178, 194, 200, 209, 214, 217, 225, 234, 248, 259, 263, 267, 287, 311, 313, 315, 319, 319, 322, 337, 339, 365, 385, 387, 388, 389, 404, 407, 410, 445, 453, 475, 490, 511, 511, 515, 527, 533, 536, 538, 541, 605, 611, 638, 650, 671, 735, 739, 761, 779, 816, 955, 1024, 1031, 1033, 1033, 1085, 1098, 1117, 1120, 1137, 1154, 1164, 1165, 1168, 1177, 1191, 1193, 1195, 1209, 1219, 1276], "highest_polar_longitudinal_frequency_cm-1": 1335}, "ground_state": {"method": "r²SCAN+U", "program": "dft", "energy_above_hull_meV_per_atom": 6, "magnetic_order": "antiferromagnetic", "kind_of_order_is_decided_in_this_method": false}, "notes_on_the_results": {"notes": ["Of the 2.58 that the ions add to the mean permittivity, 0.72 comes from the vibration at 407 cm⁻¹ (kinetic energy 60% O and 36% V), 0.41 from that at 443 cm⁻¹ (60% O and 30% Si) and 0.25 from that at 1094 cm⁻¹ (73% O and 21% P). The polar vibrations' mean frequency, weighted by what each adds and taken over inverse squares, is 454 cm⁻¹. That leaves out those under 194 cm⁻¹, which together add only 0.05.", "The lowest optical vibration's kinetic energy is 80% O and 10% Si, and the highest one's 59% O and 41% P.", "The structure's symmetry forbids piezoelectricity.", "For comparison, the crystal was relaxed again and calculated wholly in PBEsol, with a U of 2.4 eV on V. Its volume there is 1.3% larger. That gives a mean electronic permittivity of 3.02 and a static one of 5.70, with the lowest vibration at 60 cm⁻¹. That relaxation, and any run in PBEsol with phonons or Berry phases, count in this record's times, but not in its values.", "The remaining notes are on the crystal's structure and ground state.", "The magnetic order is undecided, since the lowest states are too close to rank with confidence.", "The gap depends on the order: in r²SCAN+U and on the same k-points, another state, with a net moment of 1.0 μB per formula unit, has a gap that is 0.11 eV narrower."]}, "run_times": {"this_property": ["r²SCAN+U finite-difference Γ-point phonons with their ground state (52 atoms, 36 k-points, spin-polarised): 64 min on 16 vCPUs (AMD EPYC).", "r²SCAN+U single point with Berry-phase polarisation, 24 runs (52 atoms, 4×4×4 k-mesh, spin-polarised): 3.9 to 8.1 min each on 16 vCPUs (AMD EPYC), summing to 2.5 h.", "HSE06 single point (52 atoms, 8 k-points, spin-polarised): 8.8 min on 16 vCPUs (AMD EPYC).", "HSE06 DFPT permittivity and Born charges with their ground state (52 atoms, 8 k-points, spin-polarised): 25 min on 32 vCPUs (AMD EPYC).", "PBEsol+U single point, 2 runs (52 atoms, 3×3×3 k-mesh, spin-polarised): 46 to 50 s each on 4 vCPUs (AMD EPYC).", "PBEsol+U single point (52 atoms, 54 k-points, spin-polarised): 32 s on 16 vCPUs (AMD EPYC).", "PBEsol+U search for the lowest filling of the orbitals (52 atoms, 4 k-points, spin-polarised, light settings): 22 s on 4 vCPUs (AMD EPYC).", "PBEsol+U relaxation (52 atoms, 3×3×3 k-mesh, spin-polarised, 7 steps): 45 s on 16 vCPUs (AMD EPYC).", "PBEsol+U single point with band energies, 2 runs (52 atoms, 54 k-points, spin-polarised): 78 s (bands at 38 k-points) and 95 s (bands at 54 k-points) on 16 vCPUs (AMD EPYC).", "PBEsol+U DFPT Γ-point phonons, permittivity and Born charges with their ground state (52 atoms, 36 k-points, 4×4×4 k-mesh for the field's response in a reduced basis, spin-polarised): 45 min on 32 vCPUs (AMD EPYC).", "Together these used 99 vCPU-hours."]}}